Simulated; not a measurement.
{"formula": "ScZrCu4Ga2", "space_group": "P-6m2", "property": "plasma frequency and Fermi velocity", "method": {"name": "r²SCAN", "program": "The DFT code and BoltzTraP2 26.3.1", "known_error": "In our tests on 28 metals, its plasma frequencies missed the measured ones by 13% in the median and were mostly too high, most of all in the magnets Fe and FeSn, at 1.7 and 2.6 times the measured."}, "notes": ["BoltzTraP2 interpolated the bands from 150 irreducible k-points. The sums over the Fermi surface are at 300 K, without spin–orbit coupling. The plasma frequency is Drude's, unscreened. All electrons are taken to have one mean free path λ, which isn't calculated. Correlations that make electrons heavier are left out."], "structure": {"cell": {"a": 4.178, "c": 8.005}, "sites": [["Sc", "1a", 0, 0, 0], ["Zr", "1d", "1/3", "2/3", 0.5], ["Cu", "2g", 0, 0, 0.3365], ["Cu", "2h", "1/3", "2/3", 0.1606], ["Ga", "2i", "2/3", "1/3", 0.2631]], "relaxed_in": "r²SCAN", "starting_structure": "a calculated one from the Open Quantum Materials Database"}, "values": {"plasma_frequency_eV": 4.06, "rms_fermi_velocity_1e5_m_per_s": 5.25, "resistivity_times_mean_free_path_1e-16_ohm_m2": 16.5, "lowest_plasma_frequency_eV": 3.05, "highest_plasma_frequency_eV": 4.47, "resistivity_times_mean_free_path_along_best_axis_1e-16_ohm_m2": 14.1, "resistivity_times_mean_free_path_along_worst_axis_1e-16_ohm_m2": 25.1}, "ground_state": {"method": "r²SCAN", "program": "dft", "energy_above_hull_meV_per_atom": 22, "magnetic_order": "none"}, "notes_on_the_results": {"notes": ["The plasma frequency is 4.47 eV in the ab plane and 3.05 along c, with a root mean square of 4.06. On their own k-mesh, these sums have 0.34 states per eV and atom at the Fermi level.", "The resistivity times λ is 14.1 × 10⁻¹⁶ Ω m² in the ab plane and 25.1 along c, with a harmonic mean of 16.5."]}, "run_times": {"this_property": ["r²SCAN single point with band energies, 2 runs (8 atoms, 500 k-points): 22 s (bands at 64 k-points) and 32 s (bands at 150 k-points) on 4 vCPUs (AMD EPYC).", "r²SCAN single point with band energies (8 atoms, 500 k-points, bands at 320 k-points): 18 s on 16 vCPUs (AMD EPYC).", "BoltzTraP2, band interpolation and Boltzmann transport, 2 runs (8 atoms, 6 bands): 6 s (150 irreducible k-points) and 7 s (64 irreducible k-points) on 4 vCPUs (AMD EPYC).", "Together these used 9.3 vCPU-minutes."]}}